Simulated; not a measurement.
{"series": "W(CH3NCH2)(N(CH3)2)*, on the clean faces of conductors", "what_changes": "the face", "about": "These values are gathered from the members' own records, and the series may have further members that aren't given here. A pair of members is compared in the methods that have both. The methods disagree on it if two put it in opposite orders, each by more than any stated margin, and it's otherwise too close to tell if one is within that margin. Signs are counted likewise. A percentage is null where the mean size is within the margin. Agreement between methods doesn't show that they're right.", "quantities": [{"quantity": "the energy of W(solid) + 4 CH4(g) + 2 NH3(g) → W(CH3NCH2)(N(CH3)2)* + 5.5 H2(g), in eV", "methods_and_checks": ["Plane-wave PAW DFT. rev-vdW-DF2 made the structures and vibrations, from starts that learned potentials proposed, and r²SCAN+rVV10, optB88-vdW and RPBE are single points on those structures. optB88-vdW is close kin to rev-vdW-DF2, so their agreement shows little, and RPBE has no dispersion, so it binds large fragments too weakly. A star marks what is adsorbed. Each fragment is alone in its cell on a clean face, where a film that grows is crowded and rough. Energies are electronic, with no zero-point energy unless they say so. Against 9 binding energies of H, O and small molecules on Ru, Rh and Ir, derived from measurements, the mean absolute error was 0.33 eV (29% of the mean size) in rev-vdW-DF2, 0.49 (43%) in r²SCAN+rVV10, 0.33 (29%) in optB88-vdW and 0.29 (25%) in RPBE. In rev-vdW-DF2, all of them were too strong. RPBE's error is mostly that of NH₃ and two alkanes, which it binds too weakly or not at all. In rev-vdW-DF2, 7 differences between them of over 0.2 eV (0.61 on average) were 25% off, and 100% had the right sign. So rev-vdW-DF2 missed our pass mark (0.2 eV and 25%, with differences under 50% off and 85% right in sign). Trends between faces are barely tested. No measured case had a halogen, a precursor or a large ligand, or was on Mo or a compound. In all 26 whole reactions that were checked against tabulated enthalpies (of metal halides, carbonyls and RuO₄), all four methods put the way from the gaseous precursor to the film too far uphill, by a mean 1.6 to 1.9 eV a molecule (47% to 57% of the mean size). Their spread doesn't show this error, and how it's shared among the steps is unknown."], "members": [{"member": "W(110)", "rev-vdW-DF2": 1.53, "r²SCAN+rVV10": 1.73, "optB88-vdW": 1.46, "RPBE": 3.98}, {"member": "tetragonal WSi₂(112)", "rev-vdW-DF2": 2.26, "r²SCAN+rVV10": 2.58, "optB88-vdW": 2.13, "RPBE": 4.21}], "agreement": {"margin": 0.05, "all methods but RPBE": {"on_each_member's_sign": {"agree": 2, "disagree": 0}, "on_each_pair's_order": {"agree": 1, "disagree": 0}}, "all methods": {"on_each_member's_sign": {"agree": 2, "disagree": 0}, "on_each_pair's_order": {"agree": 1, "disagree": 0}}, "r²SCAN+rVV10 against rev-vdW-DF2": {"on_each_member's_sign": {"agree": 2, "disagree": 0}, "on_each_pair's_order": {"agree": 1, "disagree": 0}, "mean_difference": 0.26, "mean_absolute_difference_as_percent_of_the_mean_size": 13.7, "mean_absolute_difference_in_changes_between_members_as_percent_of_their_mean_size": 16.4}, "optB88-vdW against rev-vdW-DF2": {"on_each_member's_sign": {"agree": 2, "disagree": 0}, "on_each_pair's_order": {"agree": 1, "disagree": 0}, "mean_difference": -0.1, "mean_absolute_difference_as_percent_of_the_mean_size": 5.3, "mean_absolute_difference_in_changes_between_members_as_percent_of_their_mean_size": 8.2}, "RPBE against rev-vdW-DF2": {"on_each_member's_sign": {"agree": 2, "disagree": 0}, "on_each_pair's_order": {"agree": 1, "disagree": 0}, "mean_difference": 2.2, "mean_absolute_difference_as_percent_of_the_mean_size": 116.1, "mean_absolute_difference_in_changes_between_members_as_percent_of_their_mean_size": 68.5}}}]}